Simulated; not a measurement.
{"formula": "AlPO4", "space_group": "P2_1", "property": "a calculation that gave no result", "of": {"calculation": "a switching path"}, "method": {"name": "a switching path, for the crystal as relaxed in r²SCAN", "program": "The DFT code for the ground state"}, "notes": ["The remaining notes are on the crystal's structure and ground state.", "A real form can lie above another if it is made at high pressure or temperature. DFT can also misrank two forms, as r²SCAN puts rutile above anatase, and hcp Co above bcc.", "The gap in r²SCAN is typically 20 to 30% too narrow, by our tests."], "caution": "The crystal's structure or ground state is in some doubt; see the notes after the results.", "structure": {"cell": {"a": 5.091, "b": 8.316, "c": 4.984, "beta": 119.2}, "sites": [["Al", "2a", 0.1709, 0, 0.4251], ["P", "2a", 0.1738, 0.3741, 0.247], ["O", "2a", -0.0557, 0.3855, 0.9057], ["O", "2a", 0.0805, 0.482, 0.4346], ["O", "2a", 0.1923, 0.2005, 0.3494], ["O", "2a", 0.52, 0.9296, 0.7043]], "relaxed_in": "r²SCAN", "starting_structure": "a measured one from the Crystallography Open Database"}, "ground_state": {"method": "r²SCAN", "program": "dft", "energy_above_hull_meV_per_atom": 10, "magnetic_order": "none"}, "notes_on_the_results": {"notes": ["The polarisation would be the change from a reference, a non-polar structure halfway to the reversed crystal, and each near one that DFT was given couldn't be relaxed, or changed too far as it relaxed. The search went on to far references, which take a large shear, or a shift of over 1.2 Å for some atom or 0.56 Å as a root mean square, but any that DFT was given couldn't be relaxed, or changed too far as it relaxed. Of five far references that were found, DFT was given only the two that a learned potential, PET-OMat, chose after relaxing each itself. No value here is the potential's.", "The remaining notes are on the crystal's structure and ground state.", "The crystal's relaxation moved far from the starting structure.", "The crystal lies 10 meV per atom above another structure of this formula, a measured one (COD 9010367) in space group P3_121."]}, "run_times": {"this_calculation": ["r²SCAN relaxation, 6 runs (12 atoms): from 7 s (72 k-points, 2 steps) to 30 s (48 k-points, 23 steps) on 4 vCPUs (AMD EPYC), summing to 87 s.", "r²SCAN relaxation, 2 runs (12 atoms, 288 k-points, 2 steps): 6 to 11 s each on 16 vCPUs (AMD EPYC).", "The learned potential PET-OMat, screening of polarisation-switching paths (12 atoms, 5 paths): 25 s on 4 vCPUs (Intel Xeon).", "r²SCAN single point (12 atoms, 300 k-points): 8 s on 4 vCPUs (AMD EPYC).", "Together these used 13 vCPU-minutes."]}}